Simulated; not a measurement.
{"formula": "CdGeP2", "space_group": "I-42d", "property": "pair of antisites", "of": {"defect": "Cd and Ge on each other's sites", "charge": 0}, "method": {"name": "r²SCAN supercell, relaxed in a fixed cell", "program": "dft", "known_error": "It wasn't checked against measurement; in seven tests a larger cell changed it by up to 0.34 eV, and may change it by more where the two atoms aren't neighbours or leave their sites."}, "notes": ["Two nearby atoms of unlike elements, from among Cd and Ge, were exchanged in a supercell of 64 atoms that repeats every 11.5 Å, and all atoms were relaxed in the fixed cell.", "Only the neutral defect was calculated, though in a crystal with a gap a charged one may cost less.", "The remaining notes are on the crystal's structure and ground state.", "The gap in r²SCAN is typically 20 to 30% too narrow, by our tests."], "values": {"energy_to_exchange_two_nearby_atoms_eV": 1.6}, "structure": {"cell": {"a": 5.76, "c": 10.828}, "sites": [["Cd", "4a", 0, 0, 0], ["Ge", "4b", 0, 0, 0.5], ["P", "8d", 0.2834, 0.25, 0.125]], "relaxed_in": "r²SCAN", "starting_structure": "a measured one from the Crystallography Open Database"}, "ground_state": {"method": "r²SCAN", "program": "dft", "energy_above_hull_meV_per_atom": 0, "magnetic_order": "none"}, "notes_on_the_results": {"notes": ["The cheapest pair is Cd–Ge (4.07 Å), whose exchange takes 1.60 eV.", "The mean distance to the atoms that were nearest to each site goes from 2.56 to 2.40 Å with Ge on Cd's site and from 2.34 to 2.50 Å with Cd on Ge's site.", "The crystal's gap in r²SCAN is 1.25 eV, and the swap leaves no level deep in it, and no free electrons or holes. Its empty levels lie down to about 0.1 eV under the conduction band.", "A learned potential (PET-OMat) gave DFT its first guesses, and found no other low minimum by pushing the atoms around this pair, leaving aside any in which it goes back. Also relaxed: Cd–Ge (3.95 Å), 0.09 eV higher."]}, "run_times": {"this_property": ["The learned potential PET-OMat, relaxations of a supercell with an antisite pair (64 atoms, 2 defect positions): 24 s on 16 vCPUs (AMD EPYC).", "r²SCAN relaxation in a fixed cell, 3 runs (64 atoms, 9 k-points, 4 steps): 2.1 to 2.6 min each on 16 vCPUs (AMD EPYC), summing to 7.2 min.", "r²SCAN single point, 6 runs (64 atoms): from 71 s (16 k-points) to 3.7 min (9 k-points, spin-polarised) on 16 vCPUs, summing to 14 min.", "r²SCAN single point, 2 runs (8 atoms): 3 s (72 k-points) and 4 s (128 k-points) on 4 vCPUs (AMD EPYC).", "Together these used 5.7 vCPU-hours.", "Its runs, timed or not, include those on the perfect crystal."]}}